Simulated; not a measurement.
{"conductor": "Mo (bcc)", "space_group": "Im-3m (229)", "shape": "a free-standing wire along [110]", "atoms_in_the_bare_cut's_repeat": "Mo65", "nominal_diameter_nm_at_r²SCAN's_lattice": 1.71, "series": ["The wires of Mo (bcc) along [110]"], "about": "The ballistic conductance counts the channels that are open along the current, with the atoms at rest. It's the most that this perfect periodic structure could pass, with ideal contacts, and isn't a resistivity: a real line conducts far less once it's longer than a mean free path, and roughness can scatter its surface's states most.", "method": "Plane-wave PAW DFT in VASP, in r²SCAN, PBEsol and RPBE, at 450 eV, with the datasets Mo_pv, about 11 Å of vacuum and no dipole correction. The structure is r²SCAN's, and in PBEsol and RPBE it's scaled evenly to that method's own bulk volume, without being relaxed again. The self-consistent run, which gives the work function, has a Gaussian smearing of 0.06 eV, and k-points that span 60 Å or more. In its fixed potential we took the bands and their slopes at 45 k-points in r²SCAN, on a mesh that is 3 times as fine near the Fermi level. Our own script then continued each level linearly across its cell of that mesh, found the chemical potential at 300 K, and averaged the number of open channels over the electrons' energies. The bulk's values are calculated likewise, along the same direction. The nominal diameter and cross-section are those of a cylinder that holds the conductor's atoms at the bulk's mean volume for an atom. The excess energy is at 0 K, over as much of the bulk crystal as its atoms make. 1 fΩ m² is 10⁻¹⁵ Ω m², and one quantum is 77.5 µS.", "structure_found_by": "Of the round cuts of about this diameter through the crystal, we took the one that breaks the fewest bonds for its girth, by a count of bonds and not by DFT. It keeps r²SCAN's bulk lattice along its axis, in the shortest repeat. PBEsol relaxed all its atoms, both as cut and from a shaken start with no symmetry. The shaken one ended no lower, to within 16 meV, so r²SCAN then relaxed the other. Longer repeats and other packings weren't searched, so it needn't be the lowest form, and a real wire might reconstruct or break up. r²SCAN's relaxation has 0.1 eV of smearing, and k-points that span 40 Å or more. With those it also tried a start with parallel moments and one with mixed signs. No moment of 0.1 μB stayed that lowers the cell by 3 meV, so the final runs start with no spin.", "tests": "Our sums gave free electrons' exact conductance within 1% in one, two and three dimensions, but they can miscount at a node or a small gap, usually upwards, unless the mesh there is very fine. Several metals' bulk conductances are within about 1% of those that a second code, our DFT code, gave by another method, and CoSi's and CuAl2's within 3%. A finer mesh moved most tested bulks' by at most about 1%. In six wires, of Cu, Ru, Mo, NiAl, CoSi and NbAs, a cutoff of 600 eV, 5 Å more vacuum or denser k-points in the self-consistent run moved r²SCAN's conductance by at most 1.3%, its excess energy by 0.2% and its work function by 0.09 eV (2%). Two other settings matter more. ", "lab_check": "The conductance hasn't been checked against measurements. The work functions missed our check, on 24 clean faces of ten elements, in films of 1.5 nm or more, against Derry, Kern and Worth's recommended values (as arXiv:1902.07811 quotes them). On average r²SCAN's were 0.28 eV (5.9%) off, PBEsol's 0.20 eV (4.2%) and RPBE's 0.41 eV (8.7%), mostly too low, where our mark was 5%. Their changes between faces were 38 to 43% off, against a mark of 35%, though about 89% had the right sign.", "results": {"r²SCAN": {"ballistic_conductance_along": {"[110]": {"in_quanta_of_2e2_over_h": 14.2, "per_area_of_the_cross_section_per_fOhm_m2": 0.481, "the_bulk's_per_fOhm_m2": 1.15, "over_the_bulk's": 0.418, "quanta_with_the_chemical_potential_shifted_by_eV": {"-0.2": 12.3, "-0.1": 15.3, "+0.1": 14.6, "+0.2": 15.2}, "conductivity_over_the_bulk's_if_all_states_had_one_lifetime": 0.14}}, "density_of_states_at_the_chemical_potential_per_eV_and_atom_of_the_conductor": 0.688, "the_bulk's_density_of_states": 0.543, "work_function_eV": 4.07, "excess_energy_eV_per_atom": 0.752, "excess_energy_per_nominal_surface_J_m2": 3.28}, "PBEsol": {"lengths_scaled_by": 0.992, "ballistic_conductance_along": {"[110]": {"in_quanta_of_2e2_over_h": 13.4, "per_area_of_the_cross_section_per_fOhm_m2": 0.46, "the_bulk's_per_fOhm_m2": 1.23, "over_the_bulk's": 0.373, "quanta_with_the_chemical_potential_shifted_by_eV": {"-0.2": 12.3, "-0.1": 15.8, "+0.1": 15.3, "+0.2": 15.4}, "conductivity_over_the_bulk's_if_all_states_had_one_lifetime": 0.123}}, "density_of_states_at_the_chemical_potential_per_eV_and_atom_of_the_conductor": 0.68, "the_bulk's_density_of_states": 0.584, "work_function_eV": 4.16, "excess_energy_eV_per_atom": 0.766, "excess_energy_per_nominal_surface_J_m2": 3.39}, "RPBE": {"lengths_scaled_by": 1.0062, "ballistic_conductance_along": {"[110]": {"in_quanta_of_2e2_over_h": 13.5, "per_area_of_the_cross_section_per_fOhm_m2": 0.452, "the_bulk's_per_fOhm_m2": 1.17, "over_the_bulk's": 0.387, "quanta_with_the_chemical_potential_shifted_by_eV": {"-0.2": 11.7, "-0.1": 15.4, "+0.1": 15.0, "+0.2": 14.4}, "conductivity_over_the_bulk's_if_all_states_had_one_lifetime": 0.126}}, "density_of_states_at_the_chemical_potential_per_eV_and_atom_of_the_conductor": 0.743, "the_bulk's_density_of_states": 0.602, "work_function_eV": 3.91, "excess_energy_eV_per_atom": 0.66, "excess_energy_per_nominal_surface_J_m2": 2.84}}, "agreement_on_the_conductance_per_area": {"[110]": {"range_across_methods_as_percent_of_their_mean": 6, "it_is": "below the bulk's in every method"}}, "inside_the_wire": {"about": "In r²SCAN. The shares of the conductance along [110] weigh each state by its projections on the atoms' spheres, which favour d orbitals.", "a_bond_joins_atoms_of_the_ideal_cut_within_A": 3.28, "percent_of_the_bulk's_bonds_lost": 17, "mean_change_in_a_bond's_length_percent": -1.4, "widest_distance_across_between_nuclei_A": 15.9, "percent_of_atoms_that_lost_a_bond": 52, "percent_of_the_conductance_on_those": 66}, "structure_in_r²SCAN": {"repeat_A": [[4.4605, 0.0, 0.0]], "currents'_directions": {"[110]": [1.0, 0.0, 0.0]}, "atoms_A": [["Mo", 0.0, 6.85, 11.865], ["Mo", 2.23, 8.402, 11.865], ["Mo", 2.23, 5.298, 11.865], ["Mo", 2.23, 6.85, 14.065], ["Mo", 2.23, 6.85, 9.664], ["Mo", 0.0, 5.289, 14.067], ["Mo", 0.0, 8.411, 9.662], ["Mo", 0.0, 8.411, 14.067], ["Mo", 0.0, 5.289, 9.662], ["Mo", 0.0, 9.969, 11.865], ["Mo", 0.0, 3.731, 11.865], ["Mo", 2.23, 10.005, 14.118], ["Mo", 2.23, 10.005, 9.611], ["Mo", 2.23, 3.695, 14.118], ["Mo", 2.23, 3.695, 9.611], ["Mo", 0.0, 6.85, 16.33], ["Mo", 0.0, 6.85, 7.399], ["Mo", 2.23, 11.51, 11.865], ["Mo", 2.23, 2.19, 11.865], ["Mo", 2.23, 8.43, 16.326], ["Mo", 2.23, 5.27, 16.326], ["Mo", 2.23, 8.43, 7.403], ["Mo", 2.23, 5.27, 7.403], ["Mo", 0.0, 11.545, 14.123], ["Mo", 0.0, 11.545, 9.606], ["Mo", 0.0, 2.155, 14.123], ["Mo", 0.0, 2.155, 9.606], ["Mo", 0.0, 3.71, 16.328], ["Mo", 0.0, 9.99, 7.401], ["Mo", 0.0, 9.991, 16.329], ["Mo", 0.0, 3.71, 7.4], ["Mo", 0.0, 13.154, 11.865], ["Mo", 0.0, 0.546, 11.865], ["Mo", 2.23, 11.609, 7.442], ["Mo", 2.23, 2.091, 16.287], ["Mo", 2.23, 11.609, 16.287], ["Mo", 2.23, 2.091, 7.442], ["Mo", 2.23, 13.182, 9.63], ["Mo", 2.23, 13.183, 14.099], ["Mo", 2.23, 0.518, 14.1], ["Mo", 2.23, 0.518, 9.63], ["Mo", 2.23, 6.85, 18.495], ["Mo", 2.23, 6.85, 5.234], ["Mo", 0.0, 8.356, 18.467], ["Mo", 0.0, 5.344, 18.467], ["Mo", 0.0, 8.356, 5.262], ["Mo", 0.0, 5.344, 5.262], ["Mo", 2.23, 9.935, 5.339], ["Mo", 2.23, 9.935, 18.391], ["Mo", 2.23, 3.765, 18.39], ["Mo", 2.23, 3.765, 5.339], ["Mo", 0.0, 13.042, 7.566], ["Mo", 0.0, 0.658, 16.163], ["Mo", 0.0, 13.042, 16.163], ["Mo", 0.0, 0.658, 7.566], ["Mo", 2.23, 14.498, 11.864], ["Mo", 2.23, -0.798, 11.865], ["Mo", 0.0, 14.499, 14.026], ["Mo", 0.0, 14.499, 9.704], ["Mo", 0.0, 2.322, 18.318], ["Mo", 0.0, 11.378, 5.412], ["Mo", 0.0, -0.799, 14.025], ["Mo", 0.0, -0.799, 9.703], ["Mo", 0.0, 11.377, 18.317], ["Mo", 0.0, 2.323, 5.412]]}, "run_times": ["r²SCAN relaxation of a bulk crystal, in VASP, 2 runs (1 atoms): 13 to 24 s each on 16 vCPUs (AMD EPYC).", "r²SCAN bands of a bulk crystal, in VASP (1 atoms): 185 s on 16 vCPUs (AMD EPYC).", "PBEsol relaxation of a bulk crystal, in VASP, 2 runs (1 atoms): 6 to 12 s each on 16 vCPUs (AMD EPYC).", "PBEsol bands of a bulk crystal, in VASP (1 atoms): 104 s on 16 vCPUs (AMD EPYC).", "RPBE relaxation of a bulk crystal, in VASP, 2 runs (1 atoms): 9 to 10 s each on 16 vCPUs (AMD EPYC).", "RPBE bands of a bulk crystal, in VASP (1 atoms): 79 s on 16 vCPUs (AMD EPYC).", "PBEsol relaxation of a wire, in VASP, 2 runs (65 atoms): 6,292 to 11,846 s each on 32 vCPUs (AMD EPYC, Intel Xeon).", "r²SCAN relaxation of a wire, in VASP (65 atoms): 9,906 s on 32 vCPUs (AMD EPYC).", "r²SCAN single point of a wire, in VASP, 2 runs (65 atoms): 9,580 to 12,831 s each on 32 vCPUs (AMD EPYC, Intel Xeon).", "r²SCAN bands of a wire, in VASP (65 atoms): 20,203 s on 32 vCPUs (AMD EPYC).", "r²SCAN single point of a bulk crystal, in VASP (1 atoms): 52 s on 16 vCPUs (AMD EPYC).", "PBEsol bands of a wire, in VASP (65 atoms): 22,251 s on 32 vCPUs (AMD EPYC).", "PBEsol single point of a bulk crystal, in VASP (1 atoms): 30 s on 16 vCPUs (AMD EPYC).", "RPBE bands of a wire, in VASP (65 atoms): 17,737 s on 32 vCPUs (AMD EPYC).", "RPBE single point of a bulk crystal, in VASP (1 atoms): 20 s on 16 vCPUs (AMD EPYC)."]}